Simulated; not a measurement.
{"material": "amorphous Be₂La₂O₅ on GaN", "family": "amorphous insulators on GaN and silicon carbide", "design": {"channel": "GaN", "host": "Be", "guest": "La", "share": 0.5, "nitrogen": 0}, "what": "one cell of amorphous Be₂La₂O₅", "formula": "Be24La24O60", "method": "Quenched from the melt with the learned potential PET-MAD, which also gave the vibrations, and relaxed with its cell in r²SCAN (our DFT code). The gap with vibrations is from one snapshot, so its difference from the gap at rest is noisy. A gap is at Γ. It passes over one filled level for every 20 anions, and up to as many empty ones that are spread over fewer than ten atoms. The optical permittivity is from r²SCAN in VASP.", "check_against_measurements": {"summary": "Barriers for holes were compared with 18 photoemission values from three groups, mostly of simple oxides on GaN. A change of insulator within one group's values was 0.63 eV off, against 1.03 eV for predicting no change, but among the metal oxides alone it was hardly better than predicting no change. Barriers for electrons failed the same check (1.6 eV off, no better than no change), and oxynitrides, the interface's own dipole and the other properties are unchecked.", "properties": {"barrier for holes": {"bar": "missed, with an error in a change of 0.63 eV, where 0.5 was allowed and predicting no change gives 1.03", "least_change_taken_as_resolved": "0.65 eV"}}, "failed": {"barrier for electrons": "an error in a change of 1.63 eV, against a bar of 0.50 and 1.60 for predicting no change"}}, "known_limit": "Against 12 measured cases on GaN and SiC, ten of this method's conduction edges were within about 0.8 eV, as often high as low. MgO's was about 3 eV too low, and that of an oxide of Al and Ti 1.5 eV too high. So a change in the barrier for electrons between insulators was no better than predicting none.", "caveats": ["By our own rule, a cell is partly crystallised if its cations' strongest Bragg peak is over half a perfect crystal's. Glassy ones have 0.15 to 0.4 of it, and some lie between.", "The hybrid's gaps of these glasses can miss those of real films by about 2 eV either way. Silica's is 9.9 eV against a measured 8.9 (Afanas'ev and Stesmans, 2000), and MgO's barriers on GaN are 2.3 eV for holes and 0.1 for electrons, against a measured 1.2 and 2.8 (Supardan and colleagues, 2019)."], "quench_ps": 14.4, "partly_crystallised": false, "density_g_cm3": 5.277, "optical_permittivity_zz": 3.782, "gap_ev": {"r2scan": 3.793, "hse06": 4.883, "dielectric_dependent_pbe0": 5.759, "dielectric_dependent_pbe0_with_vibrations": 5.644}, "cations": {"Be": {"anions_around": 3.625, "median_bond_angstrom": 1.623}, "La": {"anions_around": 7.083, "median_bond_angstrom": 2.496}}, "largest_force_left_ev_angstrom": 0.025, "structure_from_learned_potential": {"lattice_angstrom": [[11.233, 0.0, 0.0], [0.0, 11.233, 0.0], [0.0, 0.0, 11.233]], "sites_fractional": [["O", 0.3464, 0.6472, 0.4334], ["O", 0.389, 0.6226, 0.1962], ["O", 0.6913, 0.8957, 0.7497], ["La", 0.0066, 0.4728, 0.2661], ["O", 0.0762, 0.6706, 0.302], ["O", 0.7045, 0.291, 0.64], ["La", 0.4819, 0.3306, 0.3343], ["La", 0.9343, 0.7091, 0.9416], ["Be", 0.16, 0.0705, 0.9536], ["O", 0.802, 0.7939, 0.1872], ["Be", 0.073, 0.8009, 0.2385], ["O", 0.6308, 0.1699, 0.2723], ["O", 0.1804, 0.4146, 0.1272], ["La", 0.1036, 0.0359, 0.7125], ["La", 0.3039, 0.7961, 0.825], ["O", 0.1417, 0.6465, 0.877], ["Be", 0.5487, 0.8511, 0.7178], ["La", 0.494, 0.2345, 0.6573], ["O", 0.2841, 0.8142, 0.0304], ["O", 0.8328, 0.0895, 0.6524], ["Be", 0.04, 0.7809, 0.6406], ["Be", 0.7097, 0.8361, 0.0843], ["Be", 0.3104, 0.0801, 0.5297], ["La", 0.515, 0.6113, 0.5799], ["O", 0.6229, 0.7164, 0.0562], ["O", 0.3556, 0.9677, 0.4582], ["Be", 0.8483, 0.8214, 0.3203], ["O", 0.4076, 0.5246, 0.9888], ["O", 0.8023, 0.4358, 0.2712], ["O", 0.2438, 0.0012, 0.8622], ["Be", 0.7365, 0.1675, 0.5725], ["O", 0.1561, 0.0316, 0.0923], ["O", 0.4505, 0.9349, 0.7702], ["O", 0.8609, 0.1532, 0.2168], ["La", 0.4609, 0.8386, 0.1302], ["O", 0.8942, 0.4478, 0.6825], ["Be", 0.1831, 0.886, 0.1037], ["O", 0.9679, 0.5372, 0.0609], ["O", 0.8591, 0.3198, 0.9917], ["Be", 0.3383, 0.445, 0.7099], ["O", 0.0773, 0.2472, 0.7031], ["O", 0.2801, 0.4884, 0.5889], ["O", 0.7909, 0.1976, 0.4434], ["La", 0.7122, 0.3079, 0.1209], ["Be", 0.9923, 0.6782, 0.4158], ["Be", 0.2893, 0.5239, 0.4541], ["Be", 0.7041, 0.0354, 0.7058], ["O", 0.7743, 0.9074, 0.4119], ["O", 0.9772, 0.8971, 0.5866], ["O", 0.0088, 0.0777, 0.9206], ["La", 0.2009, 0.6118, 0.0679], ["O", 0.9497, 0.7133, 0.7343], ["Be", 0.4198, 0.6685, 0.3198], ["La", 0.9397, 0.0386, 0.4479], ["O", 0.4568, 0.1602, 0.8458], ["O", 0.255, 0.3877, 0.7961], ["La", 0.2143, 0.8169, 0.4574], ["La", 0.0464, 0.2547, 0.0709], ["O", 0.3482, 0.2705, 0.1928], ["O", 0.2763, 0.4273, 0.3594], ["La", 0.9162, 0.9794, 0.1055], ["La", 0.7934, 0.42, 0.4995], ["Be", 0.5734, 0.1273, 0.9155], ["Be", 0.368, 0.0466, 0.7877], ["O", 0.8553, 0.6826, 0.3956], ["O", 0.3736, 0.2069, 0.467], ["O", 0.1257, 0.2599, 0.2844], ["O", 0.6411, 0.9556, 0.1206], ["O", 0.813, 0.5316, 0.883], ["La", 0.8738, 0.2543, 0.7844], ["O", 0.4746, 0.448, 0.7244], ["Be", 0.5735, 0.0766, 0.1592], ["La", 0.3694, 0.3069, 0.9814], ["O", 0.5652, 0.1735, 0.045], ["O", 0.5924, 0.4895, 0.4266], ["La", 0.5627, 0.9554, 0.4215], ["O", 0.6913, 0.0856, 0.8528], ["O", 0.4531, 0.025, 0.2234], ["O", 0.3151, 0.1038, 0.6659], ["La", 0.0815, 0.5329, 0.7073], ["La", 0.5899, 0.584, 0.8866], ["O", 0.0331, 0.3898, 0.8807], ["O", 0.0055, 0.4217, 0.4626], ["Be", 0.2361, 0.3483, 0.24], ["O", 0.4999, 0.714, 0.7748], ["La", 0.7922, 0.7845, 0.5957], ["O", 0.0582, 0.682, 0.5347], ["O", 0.7938, 0.8757, 0.9652], ["O", 0.5274, 0.7538, 0.3212], ["O", 0.2115, 0.8645, 0.2488], ["O", 0.5629, 0.4582, 0.153], ["Be", 0.4551, 0.535, 0.1165], ["Be", 0.9218, 0.4505, 0.9561], ["La", 0.6892, 0.6203, 0.252], ["Be", 0.7617, 0.1666, 0.3138], ["O", 0.6217, 0.0798, 0.5934], ["Be", 0.1419, 0.3073, 0.825], ["O", 0.5722, 0.8112, 0.5762], ["La", 0.2647, 0.0805, 0.2755], ["O", 0.1918, 0.216, 0.9349], ["O", 0.9802, 0.8874, 0.3048], ["O", 0.0582, 0.8076, 0.093], ["La", 0.1629, 0.2946, 0.5032], ["Be", 0.8094, 0.5329, 0.7445], ["O", 0.1739, 0.8281, 0.6703], ["Be", 0.7244, 0.9481, 0.8728], ["O", 0.7088, 0.5907, 0.6721], ["O", 0.1549, 0.0797, 0.4885]]}, "structure_after_r2scan": {"lattice_angstrom": [[11.234, -0.07, -0.01], [-0.07, 11.181, 0.053], [-0.01, 0.053, 11.299]], "sites_fractional": [["O", 0.3457, 0.6488, 0.4329], ["O", 0.3944, 0.6216, 0.1985], ["O", 0.6907, 0.8951, 0.7531], ["La", 0.0039, 0.471, 0.2677], ["O", 0.0724, 0.6707, 0.306], ["O", 0.7068, 0.289, 0.6407], ["La", 0.4819, 0.3303, 0.3294], ["La", 0.9337, 0.7062, 0.943], ["Be", 0.1587, 0.0704, 0.9515], ["O", 0.798, 0.7989, 0.1895], ["Be", 0.0712, 0.8005, 0.2397], ["O", 0.6326, 0.1694, 0.2677], ["O", 0.1779, 0.4166, 0.1314], ["La", 0.1039, 0.0348, 0.7116], ["La", 0.3046, 0.7978, 0.8271], ["O", 0.1402, 0.6479, 0.8816], ["Be", 0.5484, 0.8511, 0.7185], ["La", 0.4964, 0.2343, 0.6548], ["O", 0.2842, 0.8175, 0.032], ["O", 0.8336, 0.0869, 0.6524], ["Be", 0.039, 0.7788, 0.6411], ["Be", 0.7094, 0.8375, 0.0817], ["Be", 0.3103, 0.0784, 0.5284], ["La", 0.5139, 0.6121, 0.5808], ["O", 0.6232, 0.7174, 0.0552], ["O", 0.3538, 0.964, 0.4592], ["Be", 0.8463, 0.8237, 0.3218], ["O", 0.403, 0.5297, 0.9884], ["O", 0.7985, 0.4361, 0.2725], ["O", 0.2437, 0.0021, 0.8606], ["Be", 0.7379, 0.1658, 0.5733], ["O", 0.1561, 0.0322, 0.0911], ["O", 0.4506, 0.9368, 0.7684], ["O", 0.8637, 0.1493, 0.2213], ["La", 0.4623, 0.8403, 0.1307], ["O", 0.8964, 0.4503, 0.6827], ["Be", 0.183, 0.8866, 0.1045], ["O", 0.9641, 0.5323, 0.0615], ["O", 0.8611, 0.3141, 0.9917], ["Be", 0.3403, 0.4444, 0.7106], ["O", 0.0787, 0.2479, 0.7037], ["O", 0.2867, 0.4849, 0.5872], ["O", 0.7874, 0.1965, 0.4435], ["La", 0.7135, 0.31, 0.1196], ["Be", 0.9873, 0.6761, 0.4182], ["Be", 0.2928, 0.5226, 0.453], ["Be", 0.7034, 0.0348, 0.7079], ["O", 0.7741, 0.9093, 0.4123], ["O", 0.9817, 0.8971, 0.5839], ["O", 0.0104, 0.076, 0.9167], ["La", 0.2026, 0.6133, 0.0707], ["O", 0.9478, 0.7146, 0.7374], ["Be", 0.4214, 0.6705, 0.3212], ["La", 0.9396, 0.0423, 0.4438], ["O", 0.4564, 0.1613, 0.8439], ["O", 0.2533, 0.3915, 0.7961], ["La", 0.2098, 0.8141, 0.4582], ["La", 0.0512, 0.2556, 0.0712], ["O", 0.3459, 0.2716, 0.1895], ["O", 0.2775, 0.426, 0.3593], ["La", 0.9174, 0.9798, 0.105], ["La", 0.7921, 0.4228, 0.5022], ["Be", 0.5727, 0.1284, 0.9149], ["Be", 0.368, 0.0481, 0.7858], ["O", 0.8508, 0.6825, 0.3969], ["O", 0.3793, 0.2027, 0.4631], ["O", 0.1276, 0.2562, 0.2863], ["O", 0.6402, 0.9594, 0.1104], ["O", 0.8108, 0.5274, 0.8823], ["La", 0.8759, 0.2521, 0.7844], ["O", 0.4761, 0.4461, 0.7303], ["Be", 0.5736, 0.0789, 0.1564], ["La", 0.3723, 0.3092, 0.9787], ["O", 0.5631, 0.1784, 0.0422], ["O", 0.5886, 0.489, 0.4271], ["La", 0.5615, 0.9573, 0.4227], ["O", 0.6903, 0.0859, 0.8527], ["O", 0.4545, 0.0254, 0.2227], ["O", 0.315, 0.105, 0.6637], ["La", 0.0842, 0.5339, 0.7126], ["La", 0.5893, 0.5831, 0.8867], ["O", 0.0333, 0.3898, 0.8809], ["O", 0.0034, 0.4141, 0.4615], ["Be", 0.2354, 0.3472, 0.2412], ["O", 0.4996, 0.7151, 0.7753], ["La", 0.7925, 0.7887, 0.598], ["O", 0.0521, 0.6784, 0.537], ["O", 0.7963, 0.8751, 0.9657], ["O", 0.5288, 0.7578, 0.3227], ["O", 0.2103, 0.8639, 0.249], ["O", 0.5646, 0.4593, 0.1422], ["Be", 0.4566, 0.5386, 0.1132], ["Be", 0.9199, 0.4468, 0.9558], ["La", 0.6872, 0.6218, 0.2518], ["Be", 0.7618, 0.1672, 0.3135], ["O", 0.6219, 0.0783, 0.5955], ["Be", 0.1424, 0.307, 0.8249], ["O", 0.573, 0.8121, 0.5777], ["La", 0.2648, 0.0788, 0.2762], ["O", 0.1927, 0.2171, 0.9341], ["O", 0.9798, 0.8884, 0.3048], ["O", 0.0576, 0.8063, 0.0952], ["La", 0.1653, 0.2951, 0.5035], ["Be", 0.8111, 0.5348, 0.7439], ["O", 0.1747, 0.8195, 0.6715], ["Be", 0.7244, 0.9483, 0.8752], ["O", 0.7104, 0.5914, 0.669], ["O", 0.1565, 0.0797, 0.4881]]}, "run_times": ["r²SCAN and HSE06 on the channel's crystal in our DFT code (4 atoms): 11 s on 16 vCPUs (Intel Xeon).", "melt, quench and vibrations of the glass with PET-MAD, 6 runs (108 atoms): 2,300 to 4,019 s each on 4 vCPUs (AMD EPYC).", "r²SCAN relaxation of the glass in our DFT code, 6 runs (108 atoms): 173 to 615 s each on 16 vCPUs (AMD EPYC, Intel Xeon).", "levels of the glass in our DFT code, once with HSE06 and twice with dielectric-dependent PBE0, 6 runs (108 atoms): 226 to 389 s each on 16 vCPUs (AMD EPYC, Intel Xeon).", "melt and quench of the insulator on the channel with PET-MAD, 10 runs (294 atoms): 801 to 4,355 s each on 16 vCPUs (AMD EPYC, Intel Xeon).", "r²SCAN relaxation of the stack in our DFT code, 10 runs (384 atoms): 479 to 1,226 s each on 16 vCPUs (AMD EPYC, Intel Xeon)."]}